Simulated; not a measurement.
{"series": "Guests put into the same voids of amorphous Ir₄₅Ta₅₅, in which only the guest changes", "guest": "Li", "host": "amorphous Ir₄₅Ta₅₅", "what": "One extra Li atom, put in turn into each cell's roomiest void and the roomiest that lies 4.5 Å or more from that, and the lowest way that was found out of the place in which it comes to rest. That can be the site of a host atom, which it has pushed away. These are single hops, often uphill or with neighbours moving too, and not a path across the film.", "method": "Plane-wave PAW DFT in our DFT code, in neutral cells at the host's own lattice, with a Gaussian smearing of 0.1 eV and no vibrational terms. r²SCAN relaxed the atoms to about 0.025 eV/Å, and ran climbing-image elastic bands to 0.06, at the one k-point (¼, ¼, ¼) and without the program's default test that a top has only one unstable direction. Its energies are single points with a search for lower electronic states, on a shifted 2×2×2 mesh, with a smooth cutoff centred on 570 eV, and are extrapolated to no smearing. PBEsol and RPBE have the same structures, scaled to the host's volume in that functional, with no relaxation or search of their own, so a very low barrier can come out negative. They start from r²SCAN's state, or for a foreign guest from V to Ni afresh, with a moment on it.", "search": "The learned potential PET-MAD-S 1.6 let the guest fall, up to six times, to any lower state that it found within 2 Å or behind a barrier under 0.3 eV. It then pulled it in up to 16 directions until it rested in a well 2 Å or more away, and relaxed up to six of those paths. r²SCAN ran up to four of the lowest. From r²SCAN's start, another learned potential then made bands to up to 32 points around the guest, and r²SCAN ran up to three of the lowest. Where r²SCAN met a lower start, both searches proposed again from there, for up to six rounds in all. r²SCAN's lowest band from the last start that moves the guest 1.8 Å or more is given, with any that ends in a well preferred.", "definitions": "The solution energy is the cell's with the guest, less the host's and that of an atom of the guest's element. Where the host relaxed to a lower state once the guest was taken out, that state is the reference (host_settled_by_eV). The barrier is the path's top over its start, and the top over the element is the sum of those two. Any settling of the glass along the path counts in its top and end. An element's reference is its crystal, relaxed in each functional: body-centred cubic Li. A rate is (kT/h) exp(−barrier/kT), with that prefactor assumed, for a guest that is already at the start. It ignores the hop back, and so is no rate of diffusion. Neighbours lie within 0.45 Å of the sum of the two covalent radii. Charges and volumes are Bader's, and are null where the program warned of unstable basins at or beside the guest, and for Be, whose charges proved erratic. Moments are Hirshfeld's, and in a host that is otherwise no magnet a small one on the cell alone may be an artefact. atoms_near lists those within 3.6 Å of the guest, by their x, y and z from it in Å. band is at the one k-point, and gives each image's distance of the guest from its start in Å, and its energy in eV. Of the other bands, an unfinished one was usually stopped as too high, so its top is no saddle, and one to no well ends under 0.05 eV below its top. band's_warnings are the program's own codes. estimated_change_at_a_relaxed_volume_eV comes from the pressures and the bulk modulus, and isn't included in any value.", "lab_check": "This missed its check. In 16 scored cases in glasses of metals alone, the main method's mean barrier was on average 48% from the measured activation energy of diffusion (Hahn et al., 1987; Dörner and Mehrer, 1991; Sharma et al., 1994; Faupel et al., 2003; Rigoni et al., 2024), and too low in all, where our mark was 20%. So these single hops' barriers and rates shouldn't be taken for those of long-range diffusion. Changes between guests in one glass were off by a mean of 0.18 eV, or 65% of their measured size, and 8 of the 8 over 0.3 eV had the right sign. Ag's mean barrier in CuZr was 32% over a doubtful measurement that we had set aside beforehand. No solution energy was checked.", "known_errors": "Sites differ, so in nitrides and carbides a case's mean solution energy has a standard error of about 0.24 eV (34% of its typical size), and its mean barrier one of 0.23 eV (18%). In other hosts those are 0.16 eV (26%) and 0.18 eV (16%). A missed path leaves a barrier too high, and a missed site leaves a solution energy too high and usually its barrier too low. A settling of the glass that no run exposed counts as binding, and leaves a solution energy too low. The later rounds of the search lowered the first round's top by over 0.1 eV in 161 of 791 voids. In 5% of hops the motion across the top is chiefly the host's, so the barrier of the guest's own step may differ. In 15 cases, a search twice as hard from another seed moved 90 solution energies by a mean of 0.24 eV (31% of their mean size): 22 down and 14 up by over 0.1 eV, and at worst by 2.0. It moved 88 barriers by a mean of 0.29 eV (22% of their mean size): 22 down and 24 up by over 0.1 eV, and at worst by 2.5. It moved those 15 cases' mean barriers by a mean of 0.16 eV (12% of their mean size). Going from the one k-point to the mesh moved 1309 barriers of voids and vacancies by a mean of 0.05 eV (5% of their mean size), and a 3×3×3 mesh then moved 16 voids' barriers by a mean of 0.02 eV (1% of their mean size). VASP's r²SCAN, on the same structures, differed from 23 barriers by a mean of 0.005 eV (0.5% of their mean size). The test of a top's order left 13 voids' barriers unchanged, 12 of them in metallic glasses. Three more, in trial cells of nitrides, gave no comparison, as the repeat found a lower start. No larger cell was tried.", "the_host": {"cells": "3 periodic cells with no surface, chosen from four or five for a low energy and no strong Bragg peak, though so small a cell can be partly ordered or demixed. Learned potentials quenched them from the melt (NEP89, under 1 GPa, at about 40 and 100 K/ps; PET-MAD-S 1.6 at about 70 K/ps). The learned PET-MAD-S 1.6 annealed each briefly and kept whichever of 630 or more local disturbances, swaps of unlike atoms among them, lowered it, and r²SCAN relaxed it to about zero stress. Such a glass can still settle further, and a deposited film can be more porous, less pure or crystalline.", "atoms_in_a_cell": {"Ir": 45, "Ta": 55}, "in_r²SCAN_without_spin": {"density_g_cm3": 18.39, "one_cell's_rough_bulk_modulus_GPa": 260, "states_at_the_Fermi_level_per_eV_and_atom": 0.63, "mean_Bader_charges_e": {"Ir": -1.43, "Ta": 1.17}}}, "over_the_voids": {"solution_energy_eV": {"count": 6, "mean": {"r²SCAN": 0.36, "PBEsol": 0.31, "RPBE": 0.38}, "r²SCAN's_range": [-0.54, 1.18], "r²SCAN's_standard_error": 0.26, "methods'_agreement_beyond_0.05_eV": {"on_each_member's_sign": {"agree": 5, "disagree": 0, "too_close_to_tell": 1}, "on_each_pair's_order": {"agree": 15, "disagree": 0}}}, "barrier_eV": {"count": 6, "mean": {"r²SCAN": 1.36, "PBEsol": 1.37, "RPBE": 1.28}, "r²SCAN's_range": [0.98, 1.87], "r²SCAN's_standard_error": 0.12, "methods'_agreement_beyond_0.05_eV": {"on_each_member's_sign": {"agree": 6, "disagree": 0}, "on_each_pair's_order": {"agree": 14, "disagree": 1}}}, "top_over_the_element_eV": {"count": 6, "mean": {"r²SCAN": 1.72, "PBEsol": 1.68, "RPBE": 1.65}, "r²SCAN's_range": [1.19, 2.6], "r²SCAN's_standard_error": 0.22, "methods'_agreement_beyond_0.05_eV": {"on_each_member's_sign": {"agree": 6, "disagree": 0}, "on_each_pair's_order": {"agree": 14, "disagree": 1}}}}, "voids": [{"cell": 1, "solution_energy_eV": {"r²SCAN": 1.18, "PBEsol": 1.14, "RPBE": 1.16}, "barrier_eV": {"r²SCAN": 1.43, "PBEsol": 1.42, "RPBE": 1.35}, "top_over_the_element_eV": {"r²SCAN": 2.6, "PBEsol": 2.55, "RPBE": 2.51}, "end_over_start_eV": {"r²SCAN": -1.02, "PBEsol": -0.92, "RPBE": -0.95}, "log10_of_the_hop's_rate_per_s": {"100 °C": {"r²SCAN": -6.4, "PBEsol": -6.3, "RPBE": -5.4, "spread": 1.0}, "400 °C": {"r²SCAN": 2.5, "PBEsol": 2.5, "RPBE": 3.0, "spread": 0.5}}, "in_r²SCAN": {"start's_distance_from_the_void_Å": 0.5, "at_the_start": {"neighbours": {"Ir": {"count": 4, "shortest_Å": 2.26, "mean_Å": 2.58}, "Ta": {"count": 6, "shortest_Å": 2.33, "mean_Å": 2.63}}, "charge_e": 0.79, "volume_Å³": 2.4, "moment_μB": 0.0, "atoms_near": "Ir -1.40 1.59 -0.80; Ta -0.03 -2.33 0.09; Ir 1.99 -0.96 -0.99; Ta -0.87 1.17 1.98; Ir 1.46 -0.82 1.90; Ta 1.99 1.56 0.63; Ta -1.23 -0.94 -2.16; Ta 0.93 1.11 -2.31; Ta -2.75 -1.19 0.22; Ir -1.16 -1.59 2.42"}, "host_atoms_displaced_over_1_Å_at_the_start": {}, "rise_in_the_cell's_pressure_on_insertion_GPa": 1.12, "estimated_change_at_a_relaxed_volume_eV": {"solution_energy": -0.03, "barrier": -0.04}, "at_the_top": {"neighbours": {"Ir": {"count": 4, "shortest_Å": 2.21, "mean_Å": 2.71}, "Ta": {"count": 5, "shortest_Å": 2.31, "mean_Å": 2.71}}, "charge_e": 0.81, "volume_Å³": 2.8, "moment_μB": 0.0, "atoms_near": "Ir -2.17 -0.06 0.44; Ta 0.95 -0.77 -1.96; Ta 1.70 0.22 1.78; Ta 0.47 2.58 0.53; Ir 1.63 -2.30 0.06; Ir 2.19 1.45 -1.21; Ir -1.62 0.00 -2.46; Ta -1.71 -2.25 -1.11; Ta -1.13 -0.43 2.82; Ir -0.06 2.55 -2.24"}, "moving_most_across_the_top": "the guest", "at_the_end": {"neighbours": {"Ir": {"count": 4, "shortest_Å": 2.42, "mean_Å": 2.46}, "Ta": {"count": 6, "shortest_Å": 2.54, "mean_Å": 2.77}}, "charge_e": 0.81, "volume_Å³": 2.6, "moment_μB": 0.0}, "jump_Å": 3.73, "neighbours_left_behind": 8, "other_atoms_that_moved_over_1_Å": [], "band": [[0.0, 0.0], [0.3, 0.15], [0.7, 0.41], [1.2, 0.97], [1.8, 1.35], [2.5, 0.93], [3.1, 0.17], [3.5, -0.34], [3.8, -0.78], [3.7, -1.08]], "other_bands'_tops_eV": ["1.35", "1.89", "1.86 (unfinished)", "1.86 (unfinished)", "2.04 (unfinished)"], "moved_with_spin": false, "rise_in_the_cell's_pressure_from_start_to_top_GPa": 0.71}}, {"cell": 1, "doubts": ["Some of these results are doubtful; see the notes after them."], "solution_energy_eV": {"r²SCAN": 0.4, "PBEsol": 0.33, "RPBE": 0.41}, "barrier_eV": {"r²SCAN": 1.26, "PBEsol": 1.28, "RPBE": 1.19}, "top_over_the_element_eV": {"r²SCAN": 1.65, "PBEsol": 1.61, "RPBE": 1.59}, "end_over_start_eV": {"r²SCAN": 1.22, "PBEsol": 1.26, "RPBE": 1.15}, "log10_of_the_hop's_rate_per_s": {"100 °C": {"r²SCAN": -4.1, "PBEsol": -4.4, "RPBE": -3.1, "spread": 1.3}, "400 °C": {"r²SCAN": 3.7, "PBEsol": 3.6, "RPBE": 4.3, "spread": 0.7}}, "in_r²SCAN": {"start's_distance_from_the_void_Å": 0.9, "at_the_start": {"neighbours": {"Ir": {"count": 4, "shortest_Å": 2.6, "mean_Å": 2.71}, "Ta": {"count": 7, "shortest_Å": 2.35, "mean_Å": 2.75}}, "charge_e": 0.8, "volume_Å³": 2.7, "moment_μB": 0.0, "atoms_near": "Ta 1.48 0.61 -1.73; Ta -2.24 -0.53 1.00; Ta 0.39 0.12 2.50; Ir 1.16 2.25 0.62; Ir 0.31 -1.87 -1.87; Ta 0.08 -2.56 0.86; Ir -0.79 2.33 -1.15; Ta -1.62 0.08 -2.22; Ir -1.31 1.95 1.65; Ta 2.88 0.48 0.82; Ir -2.09 -2.26 -0.89; Ta 2.67 -1.95 -0.73"}, "host_atoms_displaced_over_1_Å_at_the_start": {}, "rise_in_the_cell's_pressure_on_insertion_GPa": 0.97, "estimated_change_at_a_relaxed_volume_eV": {"solution_energy": -0.02, "barrier": -0.03}, "at_the_top": {"neighbours": {"Ir": {"count": 5, "shortest_Å": 2.95, "mean_Å": 3.06}, "Ta": {"count": 7, "shortest_Å": 2.33, "mean_Å": 2.69}}, "charge_e": 0.79, "volume_Å³": 2.8, "moment_μB": 0.0, "atoms_near": "Ta -1.22 -1.97 -0.25; Ta -0.74 1.49 1.75; Ta 1.94 1.48 -0.16; Ta 1.63 -1.16 -1.67; Ta 0.21 1.39 -2.45; Ir 0.18 -1.84 2.30; Ir -0.82 -0.95 -2.73; Ta -2.99 0.61 -0.19; Ir 1.55 0.64 2.62; Ir 0.05 3.12 -0.28; Ir -2.32 -0.89 1.91; Ta 2.51 -1.35 1.32"}, "moving_most_across_the_top": "the guest", "at_the_end": {"neighbours": {"Ir": {"count": 3, "shortest_Å": 2.44, "mean_Å": 2.67}, "Ta": {"count": 6, "shortest_Å": 2.35, "mean_Å": 2.66}}, "charge_e": 0.78, "volume_Å³": 2.7, "moment_μB": 0.0}, "jump_Å": 2.42, "neighbours_left_behind": 6, "other_atoms_that_moved_over_1_Å": [], "band": [[0.0, 0.0], [0.4, 0.21], [0.8, 0.65], [1.3, 1.15], [1.7, 1.28], [2.0, 1.25], [2.4, 1.19]], "other_bands'_tops_eV": ["2.12", "2.24", "2.17 (unfinished)", "2.24 (unfinished)", "2.75 (unfinished)"], "moved_with_spin": false, "rise_in_the_cell's_pressure_from_start_to_top_GPa": 0.52}, "notes_on_the_results": {"doubts": ["The end lies under 0.05 eV below the top, on the band or in the single points, so the guest may fall straight back."]}}, {"cell": 2, "solution_energy_eV": {"r²SCAN": -0.54, "PBEsol": -0.56, "RPBE": -0.49}, "barrier_eV": {"r²SCAN": 1.87, "PBEsol": 1.93, "RPBE": 1.77}, "top_over_the_element_eV": {"r²SCAN": 1.33, "PBEsol": 1.37, "RPBE": 1.28}, "end_over_start_eV": {"r²SCAN": 1.59, "PBEsol": 1.62, "RPBE": 1.54}, "log10_of_the_hop's_rate_per_s": {"100 °C": {"r²SCAN": -12.3, "PBEsol": -13.2, "RPBE": -11.0, "spread": 2.2}, "400 °C": {"r²SCAN": -0.8, "PBEsol": -1.3, "RPBE": -0.1, "spread": 1.2}}, "in_r²SCAN": {"start's_distance_from_the_void_Å": 0.2, "at_the_start": {"neighbours": {"Ir": {"count": 5, "shortest_Å": 2.44, "mean_Å": 2.56}, "Ta": {"count": 6, "shortest_Å": 2.59, "mean_Å": 2.84}}, "charge_e": 0.81, "volume_Å³": 2.7, "moment_μB": 0.0, "atoms_near": "Ir 1.32 2.04 -0.06; Ir -0.25 -1.16 2.16; Ir 2.39 -0.45 0.55; Ir -1.62 -1.99 -0.20; Ta -0.41 -0.59 -2.48; Ta -2.17 0.45 1.37; Ir -2.57 0.42 -1.10; Ta 0.93 -2.64 0.40; Ta -0.96 2.56 -1.08; Ta 0.91 1.12 2.61; Ta 2.30 0.41 -2.01"}, "host_atoms_displaced_over_1_Å_at_the_start": {}, "rise_in_the_cell's_pressure_on_insertion_GPa": 1.02, "estimated_change_at_a_relaxed_volume_eV": {"solution_energy": -0.01, "barrier": -0.04}, "at_the_top": {"neighbours": {"Ir": {"count": 3, "shortest_Å": 2.31, "mean_Å": 2.43}, "Ta": {"count": 5, "shortest_Å": 2.44, "mean_Å": 2.71}}, "charge_e": 0.81, "volume_Å³": 2.7, "moment_μB": 0.0, "atoms_near": "Ir 1.84 0.15 -1.38; Ir -0.76 0.70 2.19; Ta -1.76 -1.64 0.42; Ta -0.47 0.93 -2.26; Ta 1.53 -0.73 1.84; Ir -2.32 1.10 -0.08; Ta -0.36 2.79 0.63; Ir 0.31 -2.91 1.22; Ir -2.04 -1.28 -2.09; Ta 2.70 1.71 0.56"}, "moving_most_across_the_top": "the guest", "at_the_end": {"neighbours": {"Ir": {"count": 4, "shortest_Å": 2.29, "mean_Å": 2.51}, "Ta": {"count": 5, "shortest_Å": 2.43, "mean_Å": 2.59}}, "charge_e": 0.79, "volume_Å³": 2.5, "moment_μB": 0.0}, "jump_Å": 2.83, "neighbours_left_behind": 7, "other_atoms_that_moved_over_1_Å": [], "band": [[0.0, 0.0], [0.0, 0.04], [0.1, 0.1], [0.9, 1.2], [2.1, 1.76], [2.6, 1.57], [2.8, 1.55]], "band's_warnings": ["neb_end_point"], "other_bands'_tops_eV": ["2.39", "2.76", "2.00 (to no well)", "2.37 (to no well)", "2.54 (unfinished)"], "moved_with_spin": false, "rise_in_the_cell's_pressure_from_start_to_top_GPa": 0.81}}, {"cell": 2, "solution_energy_eV": {"r²SCAN": 0.94, "PBEsol": 0.96, "RPBE": 0.96}, "barrier_eV": {"r²SCAN": 1.2, "PBEsol": 1.17, "RPBE": 1.06}, "top_over_the_element_eV": {"r²SCAN": 2.15, "PBEsol": 2.13, "RPBE": 2.02}, "end_over_start_eV": {"r²SCAN": 0.71, "PBEsol": 0.82, "RPBE": 0.68}, "log10_of_the_hop's_rate_per_s": {"100 °C": {"r²SCAN": -3.4, "PBEsol": -2.9, "RPBE": -1.4, "spread": 2.0}, "400 °C": {"r²SCAN": 4.1, "PBEsol": 4.4, "RPBE": 5.2, "spread": 1.1}}, "in_r²SCAN": {"start's_distance_from_the_void_Å": 0.6, "at_the_start": {"neighbours": {"Ir": {"count": 4, "shortest_Å": 2.23, "mean_Å": 2.38}, "Ta": {"count": 6, "shortest_Å": 2.37, "mean_Å": 2.79}}, "charge_e": 0.79, "volume_Å³": 2.4, "moment_μB": 0.0, "atoms_near": "Ir 1.06 -1.59 -1.14; Ta -0.35 0.95 2.15; Ir -1.64 -1.16 1.33; Ir 0.13 2.40 -0.25; Ta -1.32 0.90 -1.85; Ir 1.40 -1.31 1.54; Ta 2.53 0.99 0.55; Ta 1.56 0.81 -2.32; Ta -1.56 -2.13 -1.36; Ta -2.78 1.60 0.77"}, "host_atoms_displaced_over_1_Å_at_the_start": {}, "rise_in_the_cell's_pressure_on_insertion_GPa": 1.33, "estimated_change_at_a_relaxed_volume_eV": {"solution_energy": -0.03, "barrier": -0.04}, "at_the_top": {"neighbours": {"Ir": {"count": 3, "shortest_Å": 2.19, "mean_Å": 2.28}, "Ta": {"count": 7, "shortest_Å": 2.53, "mean_Å": 2.98}}, "charge_e": 0.81, "volume_Å³": 2.6, "moment_μB": 0.0, "atoms_near": "Ir 0.50 -0.43 -2.09; Ir -2.20 -0.10 0.65; Ir 2.12 -0.43 0.91; Ta -0.82 1.90 1.45; Ta -0.38 -1.11 2.52; Ta -1.06 -2.77 0.18; Ta 2.17 2.09 0.01; Ta -2.06 -1.16 -2.04; Ta -1.67 1.73 -2.13; Ta 2.35 -1.98 -1.07; Ir -0.22 3.28 -0.81; Ta 1.58 1.22 2.92; Ir 1.24 -3.16 1.18"}, "moving_most_across_the_top": "the guest", "at_the_end": {"neighbours": {"Ir": {"count": 4, "shortest_Å": 2.2, "mean_Å": 2.37}, "Ta": {"count": 6, "shortest_Å": 2.27, "mean_Å": 2.76}}, "charge_e": 0.79, "volume_Å³": 2.3, "moment_μB": 0.0}, "jump_Å": 2.38, "neighbours_left_behind": 5, "other_atoms_that_moved_over_1_Å": [], "band": [[0.0, 0.0], [0.2, 0.23], [0.4, 0.82], [0.8, 1.03], [1.2, 1.14], [1.9, 0.94], [2.2, 0.76], [2.4, 0.78]], "band's_warnings": ["neb_end_point"], "other_bands'_tops_eV": ["1.46 (unfinished)", "1.91 (unfinished)", "2.05 (unfinished)"], "moved_with_spin": false, "rise_in_the_cell's_pressure_from_start_to_top_GPa": 0.7}}, {"cell": 3, "solution_energy_eV": {"r²SCAN": 0.21, "PBEsol": 0.07, "RPBE": 0.19}, "barrier_eV": {"r²SCAN": 0.98, "PBEsol": 1.04, "RPBE": 0.9}, "top_over_the_element_eV": {"r²SCAN": 1.19, "PBEsol": 1.11, "RPBE": 1.09}, "end_over_start_eV": {"r²SCAN": 0.3, "PBEsol": 0.48, "RPBE": 0.32}, "log10_of_the_hop's_rate_per_s": {"100 °C": {"r²SCAN": -0.4, "PBEsol": -1.2, "RPBE": 0.8, "spread": 2.0}, "400 °C": {"r²SCAN": 5.8, "PBEsol": 5.3, "RPBE": 6.4, "spread": 1.1}}, "in_r²SCAN": {"start's_distance_from_the_void_Å": 0.4, "at_the_start": {"neighbours": {"Ir": {"count": 4, "shortest_Å": 2.41, "mean_Å": 2.44}, "Ta": {"count": 5, "shortest_Å": 2.57, "mean_Å": 2.71}}, "charge_e": 0.81, "volume_Å³": 2.6, "moment_μB": 0.0, "atoms_near": "Ir -1.79 1.44 -0.71; Ir 0.18 -0.07 -2.41; Ir 1.39 -2.00 -0.29; Ir 0.85 -0.30 2.30; Ta -1.19 1.30 1.87; Ta 2.51 0.63 0.37; Ta -0.92 -2.05 1.55; Ta -2.02 -1.30 -1.32; Ta 0.47 2.83 -0.53; Ir -2.99 -0.37 1.04"}, "host_atoms_displaced_over_1_Å_at_the_start": {}, "rise_in_the_cell's_pressure_on_insertion_GPa": 1.03, "estimated_change_at_a_relaxed_volume_eV": {"solution_energy": -0.02, "barrier": -0.04}, "at_the_top": {"neighbours": {"Ir": {"count": 4, "shortest_Å": 2.28, "mean_Å": 2.54}, "Ta": {"count": 5, "shortest_Å": 2.49, "mean_Å": 2.88}}, "charge_e": 0.82, "volume_Å³": 2.8, "moment_μB": 0.0, "atoms_near": "Ir 1.66 -0.92 1.26; Ir 0.17 2.10 -1.02; Ta -2.48 -0.11 -0.04; Ir -1.16 -2.45 0.23; Ta 2.45 0.43 -1.26; Ir -0.34 -0.05 -2.79; Ta 1.16 -1.94 -1.81; Ta -1.03 -0.91 2.79; Ta 2.17 1.77 1.43; Ir -1.98 2.42 0.54"}, "moving_most_across_the_top": "the guest", "at_the_end": {"neighbours": {"Ir": {"count": 4, "shortest_Å": 2.39, "mean_Å": 2.48}, "Ta": {"count": 5, "shortest_Å": 2.71, "mean_Å": 2.84}}, "charge_e": 0.82, "volume_Å³": 2.7, "moment_μB": 0.0}, "jump_Å": 2.76, "neighbours_left_behind": 6, "other_atoms_that_moved_over_1_Å": ["Ta 1.3", "Ir 1.1"], "band": [[0.0, 0.0], [0.1, 0.13], [0.1, 0.43], [0.4, 0.6], [1.1, 0.89], [1.6, 0.97], [2.1, 0.8], [2.5, 0.48], [2.8, 0.31]], "other_bands'_tops_eV": ["0.99", "1.02", "1.30 (unfinished)", "1.68 (unfinished)", "1.69 (unfinished)"], "moved_with_spin": false, "rise_in_the_cell's_pressure_from_start_to_top_GPa": 0.8}}, {"cell": 3, "solution_energy_eV": {"r²SCAN": -0.01, "PBEsol": -0.06, "RPBE": 0.03}, "barrier_eV": {"r²SCAN": 1.41, "PBEsol": 1.36, "RPBE": 1.4}, "top_over_the_element_eV": {"r²SCAN": 1.4, "PBEsol": 1.31, "RPBE": 1.43}, "end_over_start_eV": {"r²SCAN": 1.3, "PBEsol": 1.21, "RPBE": 1.27}, "log10_of_the_hop's_rate_per_s": {"100 °C": {"r²SCAN": -6.1, "PBEsol": -5.5, "RPBE": -6.1, "spread": 0.6}, "400 °C": {"r²SCAN": 2.6, "PBEsol": 2.9, "RPBE": 2.6, "spread": 0.3}}, "in_r²SCAN": {"start's_distance_from_the_void_Å": 0.4, "at_the_start": {"neighbours": {"Ir": {"count": 4, "shortest_Å": 2.29, "mean_Å": 2.47}, "Ta": {"count": 6, "shortest_Å": 2.53, "mean_Å": 2.8}}, "charge_e": 0.8, "volume_Å³": 2.5, "moment_μB": 0.0, "atoms_near": "Ir 0.94 -1.83 1.02; Ir -1.61 1.63 0.55; Ir -1.41 -1.73 -1.05; Ta -1.07 1.14 -1.98; Ta 0.27 0.82 2.56; Ta 1.06 -1.75 -1.77; Ta 2.60 0.34 0.70; Ir 1.72 0.68 -2.02; Ta 0.94 2.57 -0.32; Ta -1.86 -2.45 1.45; Ta -3.44 -0.17 -0.61"}, "host_atoms_displaced_over_1_Å_at_the_start": {}, "rise_in_the_cell's_pressure_on_insertion_GPa": 1.03, "estimated_change_at_a_relaxed_volume_eV": {"solution_energy": -0.02, "barrier": 0.0}, "at_the_top": {"neighbours": {"Ir": {"count": 3, "shortest_Å": 2.28, "mean_Å": 2.43}, "Ta": {"count": 6, "shortest_Å": 2.51, "mean_Å": 2.83}}, "charge_e": 0.8, "volume_Å³": 2.7, "moment_μB": 0.0, "atoms_near": "Ir 1.40 1.77 -0.32; Ir 0.16 -1.32 -2.00; Ta -1.15 0.73 2.11; Ta -0.28 -2.42 0.71; Ir 2.27 -1.26 0.11; Ta -2.06 0.07 -1.70; Ta 1.81 0.98 2.04; Ta 0.76 1.20 -2.67; Ir 1.01 -1.41 2.73; Ta -3.01 -1.21 0.74"}, "moving_most_across_the_top": "Ir, 2.3 Å from the guest", "at_the_end": {"neighbours": {"Ir": {"count": 2, "shortest_Å": 2.38, "mean_Å": 2.61}, "Ta": {"count": 8, "shortest_Å": 2.49, "mean_Å": 2.93}}, "charge_e": 0.82, "volume_Å³": 3.0, "moment_μB": 0.0}, "jump_Å": 2.33, "neighbours_left_behind": 5, "other_atoms_that_moved_over_1_Å": ["Ir 1.8"], "band": [[0.0, 0.0], [0.5, 0.12], [0.9, 0.25], [1.4, 0.42], [1.6, 0.65], [1.8, 1.03], [1.9, 1.35], [1.9, 1.46], [1.9, 1.39], [2.0, 1.32], [2.3, 1.29]], "other_bands'_tops_eV": ["1.46", "2.02 (to no well)", "1.70 (unfinished)", "1.71 (unfinished)", "2.02 (unfinished)"], "moved_with_spin": false, "rise_in_the_cell's_pressure_from_start_to_top_GPa": 0.03}}], "run_times": ["a search for paths on the learned potential PET-MAD-S 1.6 (101 atoms): 2,869 s on 16 vCPUs (AMD EPYC).", "r²SCAN relaxations and elastic bands in our DFT code, for a guest in a void, 12 runs (101 atoms): 63 to 193 s each on one H100.", "searches for saddles and their ends with a learned potential, and not DFT, 6 runs (101 atoms): 38 to 103 s each on one shared H100.", "searches for lower electronic states, and single points in r²SCAN, PBEsol and RPBE, in our DFT code, 7 runs (100 to 101 atoms): 60 to 199 s each on one H100.", "r²SCAN relaxation of an element's crystal in our DFT code (1 atoms): 9 s on 8 vCPUs (AMD EPYC 9755).", "PBEsol relaxation of an element's crystal in our DFT code (1 atoms): 6 s on 8 vCPUs (AMD EPYC 9755).", "RPBE relaxation of an element's crystal in our DFT code (1 atoms): 6 s on 8 vCPUs (AMD EPYC 9755).", "searches for lower electronic states, and single points in r²SCAN, PBEsol and RPBE, in our DFT code, 2 runs (100 atoms): 58 to 59 s each on one H200."]}